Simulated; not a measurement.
{"formula": "SrPbO3", "space_group": "Pnma", "property": "relaxed structure and ground state", "method": {"name": "BLYP", "program": "dft", "in_general": "The crystal is relaxed with density functional theory in a plane-wave PAW code, using BLYP, a GGA functional, with spin. DFT starts from a learned potential's guess (PET-MAD or PET-OMat) where that lies near the starting structure, and from the starting structure too where the guess goes far. A few collinear magnetic orders are tried wherever a moment survives, and the relaxation keeps the starting symmetry unless such an order lowers it. All this is at 0 K, for perfectly ordered crystals, without zero-point energy, spin–orbit coupling, a Hubbard U or long-range dispersion forces."}, "values": {"volume_Å3_per_atom": 15.97, "density_g_per_cm3": 7.13, "formation_energy_eV_per_atom": -1.774, "band_gap_eV": 0.68, "least_direct_gap_eV": 0.74, "magnetic_order": "none"}, "structure": {"cell": {"a": 6.184, "b": 8.578, "c": 6.02}, "sites": [["Sr", "4c", 0.0517, 0.25, 0.4857], ["Pb", "4a", 0, 0, 0], ["O", "4c", 0.4548, 0.25, 0.6065], ["O", "8d", 0.2038, 0.5567, 0.6998]], "relaxed_in": "BLYP", "starting_structure": "a measured one from the Crystallography Open Database", "before_relaxation": {"space_group": "Pnma", "cell": {"a": 5.964, "b": 8.32, "c": 5.86}, "sites": [["Sr", "4c", 0.0453, 0.25, 0.4879], ["Pb", "4a", 0, 0, 0], ["O", "4c", 0.4654, 0.25, 0.6129], ["O", "8d", 0.204, 0.553, 0.7046]]}}, "measured": ["Measured at an unlisted temperature: a = 5.964 Å, b = 8.320 Å and c = 5.860 Å (Zeitschrift für Naturforschung B 30, 277, 1975; COD 2002889). The relaxed volume is 9.8% larger. In the measured cell, the relaxed fractional coordinates put every atom within 0.08 Å of its measured place."], "notes_on_the_results": {"notes": ["Relaxed SrPbO₃: space group Pnma, 20 atoms in the primitive cell, 15.97 Å³ per atom, 7.13 g/cm³", "Neighbours: Sr has 8 O at 2.53 to 3.08 Å [1 more O at 3.62 Å]. Pb has 6 O (2 at 2.24 and 4 at 2.26 Å) [PbO₆ octahedron]. O1 has 2 Pb at 2.26 Å (144° apart) and 2 Sr at 2.53 and 2.60 Å. O2 has 2 Pb at 2.24 and 2.26 Å (147° apart) and 3 Sr (1 at 2.55, 1 at 2.83 and 1 at 3.08 Å). The shortest Sr–Pb distance is 3.51 Å.", "Formation energy: −1.774 eV per atom, from fcc Sr (space group Fm-3m), fcc Pb (space group Fm-3m) and O₂ molecules.", "Magnetism: no moments survive from a start with parallel spins.", "Band gap (BLYP): 0.68 eV, indirect, from the zone-boundary point k = (0.5, 0, 0.5) to Γ. The least direct gap is 0.74 eV, at Γ. Here k is in the reciprocal axes of the conventional cell."]}, "run_times": {"this_calculation": ["BLYP single point, 2 runs (20 atoms): 17 s (36 k-points, spin-polarised) and 19 s (108 k-points) on 4 vCPUs (Intel Xeon).", "BLYP relaxation (20 atoms, 72 k-points, 6 steps): 7 s on 16 vCPUs (AMD EPYC).", "BLYP single point with band energies (20 atoms, 72 k-points, bands at 102 k-points): 47 s on 16 vCPUs (Intel Xeon).", "BLYP single point with band energies (20 atoms, 72 k-points, bands at 15 k-points): 14 s on 4 vCPUs (Intel Xeon).", "Together these used 18 vCPU-minutes."]}}